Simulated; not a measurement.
{"property": "capture of carriers at a defect's level", "host": "monoclinic HfO₂", "formula": "HfO2", "space_group": "P2_1/c", "defect": "Ba on a site of Hf next to Sn on a site of Hf", "symbol": "Ba_Hf–Sn_Hf", "level": "(+1/0)", "series": ["Capture at the levels of Ba_Hf–Sn_Hf in monoclinic HfO₂", "Capture at the (+1/0) level of Ba_Hf in monoclinic HfO₂, alone and with a neighbouring defect", "Capture at the (+1/0) level of Sn_Hf in monoclinic HfO₂, alone and with a neighbouring defect"], "method": "Every value is calculated by DFT, and not measured, in our plane-wave PAW DFT code. Each is under its method's name: the screened hybrid HSE06; DD-r²SCAN, which is r²SCAN with a share of 1/ε∞ = 0.22 of unscreened exact exchange; the middle-range hybrid HISS; or plain r²SCAN, whose gap is too narrow. The cell has 144 sites, on r²SCAN's lattice, with one mean-value k-point and smooth cutoffs centred on 510 eV (HSE06 and HISS) and 540 eV (DD-r²SCAN and r²SCAN). Each charge's start came from a search of many sites, shapes and spins in r²SCAN and HSE06, on an earlier build. HSE06 relaxed those starts. To find two states that a downhill path joins, one charge's structure is then given the other charge and relaxed. Each method relaxed both states at those spins, and followed each along the line through the minima, with closed shells kept unpolarised. Lower electronic states were searched for at both minima's structures, and not at the other points. The points take a looser SCF tolerance than the default, which moved a test's energy by under 0.2 meV. Where the carrier leaves its orbital on the defect, the difference of the two curves is extended as a straight line. Levels have Kumagai and Oba's correction (Phys. Rev. B 89, 195205), and count from that method's own band edges. The ions beyond the cell are added, as a second vibration that a point charge displaces, to the relaxation energies, Huang–Rhys factors, light, barriers and cross-sections. Cross-sections follow Alkauskas, Yan and Van de Walle (Phys. Rev. B 90, 075202), on each method's anharmonic curves. All take HSE06's electron–phonon coupling with the bands within 26 meV of the edge, uncorrected for the cell's charge, and a point charge's Sommerfeld factor at HSE06's harmonic mean mass. That analysis is by our own code. There is no spin–orbit coupling, dispersion term, vibrational entropy or narrowing of the gap by vibrations.", "lab_check": {"result": "This kind missed most of the marks that were set before it was compared with measurements. Only its levels passed. The figures are HSE06's, mostly for Si, Ge and GaN, and no gate oxide or silicon nitride was checked.", "levels": "Passed in HSE06 and DD-r²SCAN, and missed in the other two. 55 of 57 were found, and missed by 0.13 eV on average (10% of the gap), and by up to 0.67. DD-r²SCAN's missed by 0.13, HISS's by 0.18 and r²SCAN's by 0.28. Differences within a host missed by 0.14 eV, which is 90% of their mean size, though those over 0.2 eV had the right sign in 93% of pairs. The only three in oxides (Ga₂O₃ and ZnO) were all about 0.4 eV too shallow (34 to 71% of their depth). HSE06's gaps of GaN and AlN are 8% too narrow, and the other hybrids' 5 to 16% too wide. Oxides' gaps may be further off.", "relaxation_energies": "Missed. 20 were too large by 0.17 eV on average (53% of the measured mean), as an offset and not a factor, and the other hybrids' were larger still. In GaN about 0.07 eV of that comes from how the measured ones are defined. Changes within a host were good to 28%, and those over 0.1 eV had the right sign in 96% of pairs. Ten phonon energies were 37% too low, largely as they leave out the ions beyond the cell.", "light": "Missed. All 16 energies were too low, by 0.45 eV on average (17%; DD-r²SCAN's missed by 12% and HISS's by 11%) and by up to 1.3 in ZnO, though changes over 0.2 eV within a host all had the right sign. Ten widths in GaN were within 11% on average, but their order was unreliable.", "cross_sections": "Missed badly. 30 of 44 got a value. The 16 that release under three times their relaxation energy were off by a median factor of 10, and by up to 10⁵. The other 14 were off by a median factor of about 6,000, and by up to 10¹⁰ or more, nearly all too low, as were all 7 at attractive centres.", "barriers": "Missed. The cross-sections' own had a value for only 11, which missed by 0.02 eV on average, or as much as their size. Of the 16 classical barriers on the curves, 8 were under 0.1 eV, and the rest were 0.12 to 2.3 eV. So a high barrier or a small cross-section here doesn't show that the real capture is slow."}, "known_error": "A random sample, of 69 levels of 25 defects, was repeated in HSE06 in a cell about twice as large, at one k-point. In gaps over 2 eV the levels moved by 0.3% of the gap on average, the relaxation energies by 1.5% of their mean and the barriers by 5% of theirs. In narrower gaps those were 1.3%, 7% and 27%, the last mostly in a few cases. Cross-sections typically moved under twofold, but at worst by over 10⁵ (in Ge). By the later, fuller set of those repeats, about one in nine distances between the minima, and one in seven Huang–Rhys factors, moved by 10% or more. Searching 26 crossings in all coordinates changed their barriers by about 20% of their mean, and lowered 5 by over 0.1 eV. In a small cell, VASP's HSE06 repeated 172 sums of the two relaxation energies to 0.3% of their mean in the wider gaps, and to 0.5% in the narrower. In one more it ended in another electronic state, and was 55% higher. A barrier that rests on an extended curve is rough. Searching 61 defects again, with three times the random moves, found a lower state at 7 of their 183 stable charges (4%).", "definitions": "Q is the mass-weighted distance along the straight line from the higher charge's minimum (x = 0) to the lower's (x = 1). A charge's relaxation energy is its energy at the other's structure above its own minimum. Its phonon energy is from the cell's curvature along Q about that minimum, and its Huang–Rhys factor counts the phonons in its relaxation. A barrier on the curves is the least classical energy at which the two states meet, with the carrier at its band's edge. Tunnelling or a crossing off the line can make a real activation energy far lower, and a repulsive centre's field adds to it. Marcus's is (released − λ)²/4λ, for the mean relaxation energy λ, where the two are within twofold. A capture is inverted if it releases more than the final charge's relaxation energy. Light's energies are vertical ones, between the level and that band's edge. They're given where they lie in the gap and both charges keep the carrier on the defect, and don't show that it glows. A width is at half height, for a Gaussian. It takes one vibration along the line for all those in the cell, and so is narrower than they would give wherever soft and stiff ones both take part. A cross-section is for direct capture by many phonons alone, into one final structure, and is the coefficient over √(3kT/m), with the density-of-states mass. It leaves out capture through excited or hydrogen-like states, other vibrations, Auger capture and light, so a real one can be far larger. The carrier is taken to be in its band, though many oxides trap holes by themselves. A host's atom between the sites, with an empty site beside it, has sometimes just swung aside by about 1 Å, with its bonds whole. A small v is a vacancy.", "notes_with_values_in_HSE06_unless_they_name_another_method": ["In this host HSE06 traps a hole with no defect, about 0.11 eV from its band's edge. So a defect binds one only by as much as its level is deeper than that."], "band_gap_eV": {"HSE06": 5.72, "DD-r²SCAN": 6.58, "HISS": 6.58, "r²SCAN": 4.59}, "level_above_valence_band_eV": {"HSE06": 0.71, "DD-r²SCAN": 1.17, "HISS": 1.18, "r²SCAN": 0.12}, "distance_between_the_minima_u½Å": {"HSE06": 2.99, "DD-r²SCAN": 2.97, "HISS": 2.99, "r²SCAN": 2.71}, "longest_move_of_an_atom_Å": {"HSE06": 0.3, "DD-r²SCAN": 0.29, "HISS": 0.29, "r²SCAN": 0.25}, "part_of_each_relaxation_energy_from_ions_beyond_the_cell_eV": 0.28, "states": [{"charge": 1, "net_spin_μB": 1, "structure_in_HSE06": "One Ba lies 0.55 Å from a 7-fold site of Hf, with 8 O at 2.38 to 3.03 Å. One Sn lies 0.42 Å from a 7-fold site of Hf, with 6 O at 1.98 to 2.15 Å. One O lies between the sites, with 1 O at 1.44 Å, 1 Sn at 2.06 Å, 2 Hf at 2.15 to 2.80 Å and 1 Ba at 2.70 Å. A 3-fold site of O is empty, 1.56 Å from the Ba, 2.41 Å from the Sn and 1.17 Å from the O.", "relaxation_is_a_rough_one_from_an_extended_curve_in": "HSE06, DD-r²SCAN and r²SCAN", "relaxation_energy_eV": {"HSE06": 1.06, "DD-r²SCAN": 1.23, "HISS": 1.32, "r²SCAN": 0.71}, "phonon_energy_meV": {"HSE06": 30, "DD-r²SCAN": 31, "HISS": 32, "r²SCAN": 24}, "Huang_Rhys_factor": {"HSE06": 30.0, "DD-r²SCAN": 34.0, "HISS": 36.0, "r²SCAN": 21.0}}, {"charge": 0, "net_spin_μB": 0, "structure_in_HSE06": "One Ba lies 0.59 Å from a 7-fold site of Hf, with 9 O at 2.35 to 3.36 Å. One Sn lies 0.43 Å from a 7-fold site of Hf, with 6 O at 1.98 to 2.15 Å. One O lies between the sites, with 1 O at 1.44 Å, 1 Sn at 2.06 Å, 2 Hf at 2.14 to 2.79 Å and 1 Ba at 2.68 Å. A 3-fold site of O is empty, 1.51 Å from the Ba, 2.41 Å from the Sn and 1.19 Å from the O.", "relaxation_energy_eV": {"HSE06": 1.42, "DD-r²SCAN": 1.43, "HISS": 1.48, "r²SCAN": 1.14}, "phonon_energy_meV": {"HSE06": 32, "DD-r²SCAN": 33, "HISS": 34, "r²SCAN": 31}, "Huang_Rhys_factor": {"HSE06": 38.0, "DD-r²SCAN": 38.0, "HISS": 38.0, "r²SCAN": 31.0}}], "electron_capture": {"reaction": "Ba_Hf–Sn_Hf(+1) + e⁻ → Ba_Hf–Sn_Hf(0)", "centre": "attractive", "energy_released_eV": {"HSE06": 5.01, "DD-r²SCAN": 5.41, "HISS": 5.39, "r²SCAN": 4.46}, "barrier_rests_on_an_extended_curve_in": "HSE06", "barrier_on_the_curves_eV": {"DD-r²SCAN": "over 2.5", "HISS": "over 2.5"}, "Marcus's_barrier_eV": {"HSE06": "over 2.5", "DD-r²SCAN": "over 2.5", "HISS": "over 2.5", "r²SCAN": "over 2.5"}, "emitted_light_eV": {"HSE06": 3.59, "DD-r²SCAN": 3.98, "HISS": 3.91, "r²SCAN": 3.32}, "its_width_at_0_K_eV": {"HSE06": 0.6, "DD-r²SCAN": 0.59, "HISS": 0.59, "r²SCAN": 0.57}, "doubts_on_the_cross_section": "In HSE06 the capture releases over three times its relaxation energy, where one vibration gives far too little, and other routes usually take over. The coupling along the line is very weak, as it is where symmetry forbids it, so other vibrations, or a band just past the edge, may carry the capture. An attractive centre often captures much faster through its hydrogen-like states.", "direct_multiphonon_cross_section_at_300_K_cm²": {"HSE06": "under 1e-24", "DD-r²SCAN": "under 1e-24", "HISS": "under 1e-24", "r²SCAN": "under 1e-24"}, "in_HSE06": {"coupling_eV_per_u½Å": 0.0005, "coupling_taken_at": "Ba_Hf–Sn_Hf(+1)", "Sommerfeld_factor_at_300_K": 10.0}}, "hole_capture": {"reaction": "Ba_Hf–Sn_Hf(0) + h⁺ → Ba_Hf–Sn_Hf(+1)", "centre": "neutral", "energy_released_eV": {"HSE06": 0.71, "DD-r²SCAN": 1.17, "HISS": 1.18, "r²SCAN": 0.12}, "barrier_rests_on_an_extended_curve_in": "HSE06, DD-r²SCAN and r²SCAN", "barrier_on_the_curves_eV": {"HSE06": 0.04, "DD-r²SCAN": 0.0, "HISS": 0.0}, "Marcus's_barrier_eV": {"HSE06": 0.06, "DD-r²SCAN": 0.0, "HISS": 0.01, "r²SCAN": 0.18}, "absorbed_light_that_frees_the_carrier_eV": {"HSE06": 2.13, "DD-r²SCAN": 2.6, "HISS": 2.66, "r²SCAN": 1.26}, "doubts_on_the_cross_section": "A value over 1.4e-14 cm² passes what s-wave scattering allows at 300 K, so it only shows that the capture is very fast.", "direct_multiphonon_cross_section_at_300_K_cm²": {"HSE06": 2.1e-14, "DD-r²SCAN": 6.8e-14, "HISS": 6.1e-14, "r²SCAN": 4.2e-16}, "its_range_among_the_hybrids_in_decades": 0.5, "in_HSE06": {"coupling_eV_per_u½Å": 0.047, "coupling_taken_at": "Ba_Hf–Sn_Hf(+1)", "Sommerfeld_factor_at_300_K": 1.0, "coefficient_at_300_K_cm³_per_s": 1.4e-07, "cross_section_cm²": {"150 K": 2.5e-14, "450 K": 1.9e-14}, "its_activation_energy_near_300_K_eV": -0.01}}, "agreement_between_methods": {"the_level_lies": {"in the gap's lower half": "HSE06, DD-r²SCAN, HISS and r²SCAN"}, "the_lower_barrier_on_the_curves_is": {"the hole's": "HSE06, DD-r²SCAN, HISS and r²SCAN"}, "the_electron's_capture_is": {"inverted": "HSE06, DD-r²SCAN, HISS and r²SCAN"}, "the_hole's_capture_is": {"not inverted": "HSE06, DD-r²SCAN, HISS and r²SCAN"}, "range_of_λ_among_the_hybrids_as_percent_of_its_mean": 12}, "atoms_in_HSE06": {"orbital_that_takes_the_carrier": "By Löwdin's projections at x = 0.5 and one k-point, which can make like atoms differ, it has 56% on O9 (mostly p) and 16% on O13 (mostly p), and 6% on the half of the atoms that is furthest from the defect.", "bonds_and_near_distances_that_change_most_Å_from_+1_to_0": ["O9–O13 2.31 → 2.65", "Hf2–O9 2.256 → 2.047", "Hf3–O9 2.076 → 1.944", "O12–Ba1 3.383 → 3.502", "Hf3–O14 2.161 → 2.263", "Hf3–O15 2.096 → 2.172", "Hf4–O13 2.176 → 2.101"], "columns": "atom | place at x = 0, in Å from the defect's middle | move to x = 1, in Å | moments at x = 0 and 1, in μB | Bader charges likewise", "nearest_atoms": ["Ba1 | -1.52 1.13 -0.17 | 0.01 -0.06 0.03 | 0.05 0.00 | 1.60 1.58", "Sn1 | 0.96 -1.51 -0.72 | 0.01 0.00 0.00 | 0.00 0.00 | 2.60 2.60", "O1 | 0.82 0.04 0.63 | 0.03 -0.01 0.01 | 0.00 0.00 | -0.75 -0.76", "O2 | 2.09 0.03 1.31 | 0.03 0.00 0.00 | 0.00 0.00 | -0.73 -0.73", "O3 | -0.90 -2.19 -0.69 | 0.01 0.01 0.00 | 0.00 0.00 | -1.36 -1.36", "O4 | 2.05 -2.83 -1.73 | 0.00 -0.01 0.00 | 0.00 0.00 | -1.38 -1.39", "O5 | 0.06 -0.44 -2.21 | 0.01 0.00 -0.01 | 0.00 0.00 | -1.37 -1.37", "O6 | 1.65 -2.57 0.90 | 0.00 0.00 0.00 | 0.00 0.00 | -1.38 -1.39", "Hf1 | 0.47 1.08 2.47 | 0.01 0.02 -0.01 | 0.00 0.00 | 2.72 2.71", "O7 | 2.48 -0.15 -1.41 | 0.00 -0.01 0.00 | 0.00 0.00 | -1.40 -1.40", "O8 | -2.81 -0.25 -1.61 | -0.01 -0.01 -0.01 | 0.01 0.00 | -1.38 -1.38", "O9 | -0.90 3.42 -0.52 | 0.10 -0.19 -0.21 | 0.65 0.00 | -0.92 -1.34", "O10 | -1.18 2.04 2.17 | 0.00 0.01 0.02 | 0.00 0.00 | -1.33 -1.34", "O11 | -3.15 -0.28 1.21 | -0.04 -0.02 0.02 | 0.01 0.00 | -1.38 -1.39", "O12 | -0.40 2.05 -3.22 | 0.02 -0.01 -0.08 | 0.01 0.00 | -1.37 -1.37", "Hf2 | -1.56 3.66 -2.67 | 0.04 -0.05 0.06 | 0.00 0.00 | 2.77 2.77", "Hf3 | 1.07 4.06 -0.43 | -0.13 -0.01 -0.03 | 0.00 0.00 | 2.74 2.73", "O13 | -0.24 5.50 0.22 | 0.05 0.11 0.03 | 0.21 0.00 | -1.24 -1.35", "O14 | 2.08 5.07 1.19 | 0.00 0.00 0.02 | 0.00 0.00 | -1.41 -1.41", "O15 | 2.55 5.15 -1.44 | -0.01 -0.01 0.00 | 0.00 0.00 | -1.40 -1.41", "Hf4 | 0.46 6.13 2.18 | 0.00 0.01 -0.01 | 0.01 0.00 | 2.77 2.76"]}, "curves_in_HSE06": {"columns": "x | Q in u½Å | the cell's energy in eV above its own minimum, of Ba_Hf–Sn_Hf(+1) | of Ba_Hf–Sn_Hf(0). Brackets mark a point that the curve leaves out, as one charge's electrons are changing their state there or before it, and a dash one that wasn't obtained.", "points": ["-1.61 | -4.80 | 2.608 | (7.501)", "-1.19 | -3.56 | 1.406 | 5.401", "-0.79 | -2.35 | 0.606 | 3.621", "-0.39 | -1.18 | 0.150 | 2.212", "0.00 | 0.00 | 0.000 | 1.137", "0.25 | 0.75 | 0.057 | 0.639", "0.50 | 1.50 | 0.218 | 0.283", "0.75 | 2.24 | 0.455 | 0.071", "1.00 | 2.99 | (0.670) | 0.000", "1.35 | 4.04 | (0.857) | 0.138", "1.73 | 5.19 | – | 0.596", "2.13 | 6.36 | – | 1.395", "2.55 | 7.62 | – | 2.594"]}, "host_crystal": {"primitive_cell_Å": ["5.1136 0.0000 -0.0068", "0.0000 5.1816 0.0000", "-0.8647 0.0000 5.2237"], "supercell_matrix": [[-1, 2, -1], [1, 2, 1], [2, -1, -1]], "nearest_image_Å": 12.4, "means_over_directions_in_r²SCAN": {"optical_permittivity": 4.55, "static_permittivity": 17.6, "mean_longitudinal_optical_phonon_meV": 83}, "masses_of_one_band_and_valley_in_HSE06": {"electron": {"density_of_states": 1.6, "harmonic_mean": 1.3}, "hole": {"density_of_states": 3.1, "harmonic_mean": 2.7}}}, "run_times": ["HSE06 relaxation and search for lower electronic states in our DFT code, 3 runs (144 atoms): 30 to 38 s each on one H100.", "HSE06 in our DFT code: both charges' relaxations, the points of both curves, and the searches for lower electronic states (144 atoms): 231 s on one H100.", "HSE06 relaxation of the perfect supercell, and band edges in the primitive cell, in our DFT code (144 atoms): 19 s on one H200.", "HSE06 electron–phonon couplings with the band edges in our DFT code (144 atoms): 122 s on one H100.", "DD-r²SCAN in our DFT code: both charges' relaxations, the points of both curves, and the searches for lower electronic states (144 atoms): 316 s on one H100.", "DD-r²SCAN relaxation of the perfect supercell, and band edges in the primitive cell, in our DFT code (144 atoms): 17 s on one H200.", "HISS in our DFT code: both charges' relaxations, the points of both curves, and the searches for lower electronic states (144 atoms): 333 s on one H100.", "HISS relaxation of the perfect supercell, and band edges in the primitive cell, in our DFT code (144 atoms): 49 s on one H200.", "r²SCAN in our DFT code: both charges' relaxations, the points of both curves, and the searches for lower electronic states (144 atoms): 1,443 s on 32 vCPUs (AMD EPYC 9755).", "r²SCAN relaxation of the perfect supercell, and band edges in the primitive cell, in our DFT code (144 atoms): 20 s on 32 vCPUs (AMD EPYC)."]}